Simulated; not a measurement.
{"step": "Ti(N(CH3)2)Cp(NH)* → Ti(N(CH3)2)CpN* + H*", "abbreviations": {"Cp": "cyclopentadienyl, C5H5"}, "face": "TiN(100)", "about": "Part of a network of reactions for the thermal atomic layer deposition of TiN on itself. The slab was cut from the crystal at rev-vdW-DF2's lattice (a = 4.230 Å), and is 6.4 Å thick, with its lowest 50% of atoms held and N and Ti outermost. In rev-vdW-DF2 it had the lowest surface energy of 6 endings with the film's own formula, of 6 low-index faces that aren't polar, each in its smallest cell. In rev-vdW-DF2's tests of this slab with Cl, CO and an adatom, a finer k-mesh than the energies' moved an energy of adsorption by up to 0.03 eV (1.4%), a wider cell (where the site was the same) by 0.010 eV (0.5%), and more held layers by 0.12 eV (6.2%), where the percentages are of those energies' mean size. Its low work function can bring the program's warning of density in the vacuum, but 7.5 Å more vacuum moved the energies of NH₃, NH₂ and Br by under 0.001 eV (0.1% of their binding). Vibrations are taken on a rigid slab, so by the reduced mass the stretch of a bond to one of its N, other than H's, can be a quarter or more too low.", "method": "Plane-wave PAW DFT in our DFT code. rev-vdW-DF2 made the structures and vibrations, from starts that learned potentials proposed, and r²SCAN+rVV10, optB88-vdW and RPBE are single points on those structures. optB88-vdW is close kin to rev-vdW-DF2, so their agreement shows little, and RPBE has no dispersion, so it binds large fragments too weakly. A star marks what is adsorbed. Each fragment is alone in its cell on a clean face, where a film that grows is crowded and rough. Energies are electronic, with no zero-point energy unless they say so. The slab is Ti60N60, with its lowest 60 atoms held, in a cell of 1.34 nm² by 25 Å, with a dipole correction. Its k-mesh is 2×2 shifted for structures and 2×2 shifted for energies, which are extrapolated from a Gaussian smearing of 0.2 eV. Each energy had a search for lower electronic states. rev-vdW-DF2's also tested for a magnet, and the other methods have spin only where it found one. Wavenumbers are with the slab held still, so by the reduced mass the stretch of a bond to one of its atoms is too low, by up to about half where that atom is much the lighter. Reactants and products are each at their lowest found, and apart, from runs that aren't among those timed here. Atoms count as bonded within 1.22 times the sum of their covalent radii plus 0.1 Å, and hollows of different stacking aren't told apart.", "search": "The learned potential PET-MAD began 18 scans and 40 guesses with the bonds half made, and refined the lowest, which it also tried at 24 other places. Another learned potential climbed from 32 copies of the lowest tops. DFT tried 3 of the lowest paths, and a lower one may exist. Moves between sites and conformers are taken to be faster than the step. One calculator jumped between all these structures, which is the likely cause of any warning on its trajectory's energy.", "known_errors": ["Against 15 barriers of small molecules on Ru, Rh, Ir and NiAl, derived from measurements (three are those of functionals that match molecular beams, one of them RPBE), the mean absolute error was 0.41 eV (46% of the mean size) in rev-vdW-DF2, 0.50 (55%) in r²SCAN+rVV10, 0.35 (39%) in optB88-vdW and 0.16 (18%) in RPBE. On average rev-vdW-DF2 put the 7 from the gas 0.56 eV (77%) too low, the 5 splittings on the surface 0.29 eV (31%) too low and the 3 recombinations 0.28 eV (22%) too high. In rev-vdW-DF2, 29 differences between them of over 0.2 eV (0.87 on average) were 58% off, and 86% had the right sign. So rev-vdW-DF2 missed our pass mark (0.2 eV and 25%, with differences under 50% off and 85% right in sign). RPBE met it. Trends between faces are barely tested. No measured case had a halogen, a precursor or a large ligand, or was on Mo or a silicide.", "In all 26 whole reactions that were checked against tabulated enthalpies (of metal halides, carbonyls and RuO₄), all four methods put the way from the gaseous precursor to the film too far uphill, by a mean 1.6 to 1.9 eV a molecule (47% to 57% of the mean size). Their spread doesn't show this error, and how it's shared among the steps is unknown.", "A random 162 steps were searched again on PET-MAD alone, about three times as hard and from another seed. In rev-vdW-DF2 its top was over 0.1 eV lower (about 14% of a typical barrier) in 24, and that much higher in 11. Only 10 of the lower ones were converged saddles that lead to the products, and those were at most 0.5 eV lower.", "As a test of the program alone, VASP made r²SCAN+rVV10 single points on the same structures for 1099 steps of smaller fragments without spin. Its barriers differed from our DFT code's by a mean 0.004 eV (0.6% of their mean size), and by at most 0.03."], "outcome": "The top is a saddle that was converged on DFT's forces, with a negative curvature along its mode. DFT relaxations from its two sides gave the structures before and after it. Those could stop at 0.05 eV/Å, so either may be a shelf and no true minimum.", "top_above_the_reactants_eV": {"rev-vdW-DF2": 1.54, "r²SCAN+rVV10": 1.58, "optB88-vdW": 1.59, "RPBE": 1.61, "range": "0.07 eV, 4% of their mean size (0.05 eV without RPBE)"}, "reaction_energy_eV": {"rev-vdW-DF2": 0.98, "r²SCAN+rVV10": 0.81, "optB88-vdW": 0.86, "RPBE": 0.9, "range": "0.17 eV, 19% of their mean size (0.17 eV without RPBE)", "signs": "agree"}, "rates": {"about": "By transition-state theory, at kT/h over the highest in free energy of the top and the two sides, with no tunnelling, diffusion or count of equivalent paths. Where two fragments meet, a constant is per site, and is to be multiplied by both coverages. The adsorbate's atoms vibrate harmonically on a rigid slab, with imaginary modes and those under 50 cm⁻¹ raised to that, which understates the entropy of what is loosely bound.", "°C": [200, 300, 400], "forward": {"rev-vdW-DF2_zero_point_change_to_the_top_eV": -0.13, "rev-vdW-DF2_prefactor_over_the_top_at_300_°C_per_s": "5.4e+12", "log10_rate_constant_per_s": {"rev-vdW-DF2": [-2.3, 0.3, 2.2], "r²SCAN+rVV10": [-2.8, 0.0, 1.9], "optB88-vdW": [-2.9, -0.2, 1.8], "RPBE": [-3.1, -0.3, 1.7], "range": [0.8, 0.6, 0.5], "range_without_RPBE": [0.6, 0.5, 0.4]}}, "backward": {"rev-vdW-DF2_zero_point_change_to_the_top_eV": 0.0, "rev-vdW-DF2_prefactor_over_the_top_at_300_°C_per_s": "5.6e+12", "log10_rate_constant_per_s": {"rev-vdW-DF2": [6.8, 7.9, 8.6], "r²SCAN+rVV10": [4.6, 6.0, 7.0], "optB88-vdW": [5.0, 6.4, 7.3], "RPBE": [5.2, 6.5, 7.5], "range": [2.2, 1.9, 1.6], "range_without_RPBE": [2.2, 1.9, 1.6]}}}, "in_rev-vdW-DF2": {"apart": {"Ti(N(CH3)2)Cp(NH)*": "Ti to 1 N and 4 Ti; N to 1 Ti (×2)", "Ti(N(CH3)2)CpN*": "Ti to 1 N and 4 Ti; N to 1 Ti (×2)", "H*": "H to 1 Ti"}, "along_the_path": {"before": {"eV_against_the_top_on_the_structures_mesh": -1.53, "parting_N21–H22_Å": 1.02, "bonded": "Ti to 1 N and 4 Ti; N to 1 Ti (×2)"}, "top": {"eV_against_the_top_on_the_structures_mesh": 0.0, "parting_N21–H22_Å": 1.4, "bonded": "Ti to 1 N and 4 Ti; N to 1 Ti (×2); H to 1 N and 1 Ti"}, "after": {"eV_against_the_top_on_the_structures_mesh": -0.3, "parting_N21–H22_Å": 2.12, "bonded": "Ti to 1 N and 4 Ti; N to 1 Ti (×2); H to 1 N"}}, "at_the_top": {"bonds_to_the_slab_Å": {"Ti1–N(s)": [2.03], "Ti1–Ti(s)": [2.85, 2.97, 3.18, 3.29], "N6–Ti(s)": [2.24], "N21–Ti(s)": [1.97], "H22–N(s)": [1.27], "H22–Ti(s)": [2.01]}, "own_bonds_Å": {"Ti1–N6": 2.11, "C2–N6": 1.47, "N6–C7": 1.47, "Ti1–C11": 2.38, "Ti1–C13": 2.41, "C11–C13": 1.42, "Ti1–C15": 2.45, "C13–C15": 1.42, "Ti1–C17": 2.51, "C15–C17": 1.42, "Ti1–C19": 2.47, "C11–C19": 1.44, "C17–C19": 1.41, "Ti1–N21": 1.8}, "bader_charge_e": -0.29, "bader_charges_e": {"Ti1": 1.74, "C2": 0.31, "N6": -1.15, "C7": 0.31, "C11": -0.21, "C13": -0.1, "C15": -0.14, "C17": -0.11, "C19": -0.18, "N21": -1.27}, "work_function_eV": {"clean": 3.18, "with_it": 3.29}, "d_band_centre_of_the_bonded_atoms_when_clean_eV": 0.79, "largest_move_of_a_slab_atom_Å": 0.25, "wavenumbers_cm-1": "1429i 56 86 87 106 122 162 188 195 214 248 255 274 286 323 337 349 379 425 501 527 601 603 735 767 774 791 826 830 873 883 913 963 979 1002 1021 1042 1052 1062 1101 1109 1118 1202 1233 1345 1353 1368 1385 1393 1416 1417 1426 1431 1442 1456 2788 2825 2889 2893 3017 3049 3073 3099 3128 3156 3160", "structure_Å": "Ti1 0.00 0.00 2.09; C2 1.77 -2.51 2.81; H3 2.71 -3.04 2.53; H4 0.92 -3.11 2.47; H5 1.76 -2.47 3.92; N6 1.76 -1.17 2.23; C7 2.90 -0.44 2.80; H8 2.91 0.60 2.46; H9 2.85 -0.44 3.91; H10 3.86 -0.93 2.52; C11 -2.27 0.14 2.81; H12 -3.06 0.61 2.22; C13 -1.50 0.80 3.80; H14 -1.47 1.86 3.99; C15 -0.69 -0.18 4.44; H16 0.04 0.01 5.22; C17 -1.01 -1.45 3.88; H18 -0.57 -2.40 4.17; C19 -1.97 -1.26 2.87; H20 -2.47 -2.05 2.31; N21 0.51 1.72 1.93; H22 -0.41 2.44 1.17; Ti(s) -1.30 -2.04 -0.14; Ti(s) 1.67 -1.28 0.00; Ti(s) -2.09 0.91 -0.13; Ti(s) 1.07 1.67 0.04; N(s) -0.20 -0.19 0.08; N(s) -0.94 2.79 0.07"}}, "notes": ["Whatever has over nine atoms other than H is in a wider cell than the rest. Each energy is taken against its own cell's clean slab."], "run_times": ["a search for a fragment's poses with the learned potential PET-MAD (142 atoms): 747 s on 16 vCPUs (Intel Xeon).", "a search for a step's saddles with the learned potential PET-MAD (142 atoms): 1,816 s on 16 vCPUs (AMD EPYC).", "rev-vdW-DF2 search for a saddle and its ends in our DFT code, with the learned potential PET-MAD choosing the steps (142 atoms): 1,422 s on 16 vCPUs (Intel Xeon).", "rev-vdW-DF2 relaxation of a slab in our DFT code (120 atoms): 53 s on 16 vCPUs (AMD EPYC).", "rev-vdW-DF2 single point on a slab in our DFT code, with a search for lower electronic states, 3 runs (120 to 142 atoms): 85 to 949 s each on 16 vCPUs (AMD EPYC, Intel Xeon).", "r²SCAN+rVV10 single point on a slab in our DFT code, with a search for lower electronic states, 2 runs (120 to 142 atoms): 230 to 297 s each on 16 vCPUs (Intel Xeon).", "optB88-vdW single point on a slab in our DFT code, with a search for lower electronic states, 2 runs (120 to 142 atoms): 62 to 63 s each on 16 vCPUs (AMD EPYC, Intel Xeon).", "RPBE single point on a slab in our DFT code, with a search for lower electronic states, 2 runs (120 to 142 atoms): 32 to 45 s each on 16 vCPUs (AMD EPYC, Intel Xeon).", "searches for saddles and their ends with a learned potential, and not DFT (142 atoms): 16 s on one shared H100.", "rev-vdW-DF2 force constants of an adsorbate by finite differences in our DFT code, 4 runs (142 atoms): 696 to 3,131 s each on 16 vCPUs (AMD EPYC, Intel Xeon)."]}